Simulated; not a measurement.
{"formula": "SrYCuSe3", "space_group": "Cmcm", "property": "electronic permittivity and Born charges", "method": {"name": "HSE06 perturbation theory, with the ions held, on the structure from r²SCAN", "program": "dft", "known_error": "In our tests of HSE06 on 19 crystals without moments, the electronic permittivity was typically 2% from the measured one, and at worst 35% too low."}, "notes": ["The indices and the reflectance, at normal incidence, hold well below the gap and above the vibrations, and the polarisability is by Clausius and Mossotti's relation. A single permittivity is a mean over directions, and the single index and the reflectance follow from the mean electronic permittivity. The principal indices are listed lowest first, and the birefringence is their spread.", "Tensors have x along a and y in the plane of a and b, and a Born tensor is that of the atom at its site's listed position, with a row for each direction of the field. An element's sites are numbered in the structure's order.", "The structure's stability wasn't tested in HSE06.", "The remaining notes are on the crystal's structure and ground state.", "r²SCAN puts Cu's and Ag's filled d levels too high, so such a compound's gap is typically 0.6 to 1.1 eV too narrow, and can close."], "caution": "Some of these results are doubtful; see the notes after them.", "values": {"electronic_permittivity": 6.31, "refractive_index": 2.51, "principal_refractive_indices": [2.416, 2.558, 2.562], "birefringence": 0.146, "reflectance_below_the_gap": 0.185, "electronic_polarisability_Å3_per_formula_unit": 22.4, "electronic_permittivity_tensor": [[6.56, 0, 0], [0, 5.84, 0], [0, 0, 6.54]], "born_charges_e": [{"site": "Sr", "mean": 2.82, "tensor": [[2.61, 0, 0], [0, 3.34, 0], [0, 0, 2.51]]}, {"site": "Y", "mean": 3.67, "tensor": [[4.27, 0, 0], [0, 2.39, 0.27], [0, 0.33, 4.35]]}, {"site": "Cu", "mean": 0.51, "tensor": [[0.6, 0, 0], [0, 0.5, 0], [0, 0, 0.44]]}, {"site": "Se1", "mean": -2.34, "tensor": [[-2.08, 0, 0], [0, -1.96, 0], [0, 0, -2.97]]}, {"site": "Se2", "mean": -2.34, "tensor": [[-2.7, 0, 0], [0, -2.14, 0.27], [0, 0.39, -2.17]]}]}, "structure": {"cell": {"a": 4.088, "b": 13.546, "c": 10.622}, "sites": [["Sr", "4c", 0, 0.2487, 0.25], ["Y", "4a", 0, 0, 0], ["Cu", "4c", 0, 0.5284, 0.25], ["Se", "4c", 0, 0.9222, 0.25], ["Se", "8f", 0, 0.3616, 0.5677]], "relaxed_in": "r²SCAN", "starting_structure": "a calculated one, made by putting other elements into a structure from the Materials Project or the Crystallography Open Database and relaxing it with the learned potential PET-OMat"}, "ground_state": {"method": "r²SCAN", "program": "dft", "energy_above_hull_meV_per_atom": 0, "magnetic_order": "none"}, "notes_on_the_results": {"notes": ["Those differ slightly, which adds to the error of any difference between the runs, and can by itself fail a check.", "The field's k-mesh was a little too coarse. So HSE06's response is corrected by two thirds of the change that r²SCAN shows from that mesh to a converged one, since HSE06's electronic permittivity changed by about that share in our tests. Uncorrected, the mean electronic permittivity is 6.17.", "Where the gap without exact exchange is narrow or closed, as it is here, HSE06's electronic permittivity can be far off."]}, "run_times": {"this_property": ["HSE06 single point (12 atoms, 20 k-points): 17 s on 16 vCPUs (AMD EPYC).", "HSE06 DFPT permittivity and Born charges with their ground state (12 atoms, 20 k-points): 17 min on 16 vCPUs (AMD EPYC).", "r²SCAN DFPT permittivity and Born charges with their ground state (12 atoms, 20 k-points): 4.6 min on 4 vCPUs (AMD EPYC).", "r²SCAN DFPT permittivity and Born charges with their ground state (12 atoms, 81 k-points, further k-points of its own for the field's response): 35 s on 16 vCPUs (AMD EPYC).", "Together these used 5.1 vCPU-hours."]}}